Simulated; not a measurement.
{"series": "Exchange of X in AlMe2X with HF, in the gas", "what_changes": "the ligand X", "about": "These values are gathered from the members' own records, and the series may have further members that aren't given here. A pair of members is compared in the methods that have both. The methods disagree on it if two put it in opposite orders, each by more than any stated margin, and it's otherwise too close to tell if one is within that margin. Signs are counted likewise. A percentage is null where the mean size is within the margin. Agreement between methods doesn't show that they're right.", "quantities": [{"quantity": "the reaction's enthalpy at 298 K, in kJ/mol", "methods_and_checks": ["Single points, in Gaussian bases, on PBE0-D3(BJ) structures, with shared vibrational and spin–orbit terms. CCSD(T) is in a triple-zeta basis, with MP2's correction to quadruple zeta. A member may never have been made. The check that follows covers only the members that are marked as within it. On 30 measured exchange enthalpies (nearly all the mean, per ligand, of replacing all of a centre's halides, methyls or hydrides with HF or water), ωB97M-V is off by a mean of 5 kJ/mol (11%), and passes the marks that were set beforehand."], "members": [{"member": "AlHMe2 (X = H)", "note": "It's within the check.", "ωB97M-V": -182.3, "PBE0-D3(BJ)": -174.1, "r²SCAN-D4": -190.2, "ωB97M(2)": -181.3, "CCSD(T)": -184.8}, {"member": "AlMe3 (X = Me)", "note": "It's within the check.", "ωB97M-V": -195.6, "PBE0-D3(BJ)": -188.4, "r²SCAN-D4": -201.0, "ωB97M(2)": -196.8, "CCSD(T)": -198.4}, {"member": "AlMe2Cl (X = Cl)", "note": "It's within the check.", "ωB97M-V": -22.7, "PBE0-D3(BJ)": -16.4, "r²SCAN-D4": -23.4, "ωB97M(2)": -22.8, "CCSD(T)": -24.4}, {"member": "AlMe2(OiPr) (X = OiPr, isopropoxo)", "ωB97M-V": -50.9, "PBE0-D3(BJ)": -49.5, "r²SCAN-D4": -52.2, "ωB97M(2)": -49.9, "CCSD(T)": -49.2}], "agreement": {"margin": 4.0, "all methods": {"on_each_member's_sign": {"agree": 4, "disagree": 0}, "on_each_pair's_order": {"agree": 6, "disagree": 0}}, "PBE0-D3(BJ) against ωB97M-V": {"on_each_member's_sign": {"agree": 4, "disagree": 0}, "on_each_pair's_order": {"agree": 6, "disagree": 0}, "mean_difference": 5.78, "mean_absolute_difference_as_percent_of_the_mean_size": 5.1, "mean_absolute_difference_in_changes_between_members_as_percent_of_their_mean_size": 3.3}, "r²SCAN-D4 against ωB97M-V": {"on_each_member's_sign": {"agree": 4, "disagree": 0}, "on_each_pair's_order": {"agree": 6, "disagree": 0}, "mean_difference": -3.82, "mean_absolute_difference_as_percent_of_the_mean_size": 3.4, "mean_absolute_difference_in_changes_between_members_as_percent_of_their_mean_size": 4.0}, "ωB97M(2) against ωB97M-V": {"on_each_member's_sign": {"agree": 4, "disagree": 0}, "on_each_pair's_order": {"agree": 6, "disagree": 0}, "mean_difference": 0.175, "mean_absolute_difference_as_percent_of_the_mean_size": 0.7, "mean_absolute_difference_in_changes_between_members_as_percent_of_their_mean_size": 1.2}, "CCSD(T) against ωB97M-V": {"on_each_member's_sign": {"agree": 4, "disagree": 0}, "on_each_pair's_order": {"agree": 6, "disagree": 0}, "mean_difference": -1.33, "mean_absolute_difference_as_percent_of_the_mean_size": 1.9, "mean_absolute_difference_in_changes_between_members_as_percent_of_their_mean_size": 2.2}}}, {"quantity": "the saddle point's enthalpy over the separate reactants at 298 K, in kJ/mol", "methods_and_checks": ["Single points, in Gaussian bases, on PBE0-D3(BJ) structures, with shared vibrational and spin–orbit terms. CCSD(T) is in a triple-zeta basis, with MP2's correction to quadruple zeta. A member may never have been made. The check that follows covers only the members that are marked as within it. A check on 9 measured activation energies (of β-hydride elimination from alkyls of B, Al and Ga, and of the decay of SiH4, Si2H6 and GeH4) missed its marks, as only 5 gave a saddle in PBE0. With ωB97M-V added for such saddles, 9 of the same cases give one, and ωB97M-V is off by a mean of 10 kJ/mol (6.3%), and most on Si2H6, whose saddle lies under its products. Its changes between like molecules are 83% off, and too few are clear for a verdict. Any complex of the two reactants isn't calculated here. Where a Lewis acid meets a base such as NH3 or H2O, the barrier from their complex can be higher by 100 kJ/mol or more."], "members": [{"member": "AlHMe2 (X = H)", "note": "PBE0-D3(BJ) gave no saddle here that could be followed down to both sides, so for this barrier the structures and vibrations of the saddle and the reactants are ωB97M-V's. The saddle lies below the separate reactants, which first bind to each other.", "ωB97M-V": -39.8, "PBE0-D3(BJ)": -44.5, "r²SCAN-D4": -55.2, "ωB97M(2)": -35.5, "CCSD(T)": -34.0}, {"member": "AlMe3 (X = Me)", "note": "The saddle lies below the separate reactants, which first bind to each other.", "ωB97M-V": -27.7, "PBE0-D3(BJ)": -31.7, "r²SCAN-D4": -40.9, "ωB97M(2)": -22.8, "CCSD(T)": -22.0}, {"member": "AlMe2Cl (X = Cl)", "note": "The saddle lies below the separate reactants, which first bind to each other. In enthalpy the saddle lies below the separate products, so parting those takes more than this barrier.", "ωB97M-V": -38.4, "PBE0-D3(BJ)": -42.2, "r²SCAN-D4": -53.9, "ωB97M(2)": -34.0, "CCSD(T)": -33.4}, {"member": "AlMe2(OiPr) (X = OiPr, isopropoxo)", "note": "The saddle lies below the separate reactants, which first bind to each other.", "ωB97M-V": -40.8, "PBE0-D3(BJ)": -42.4, "r²SCAN-D4": -45.5, "ωB97M(2)": -38.7, "CCSD(T)": -37.3}], "agreement": {"margin": 4.0, "all methods": {"on_each_member's_sign": {"agree": 4, "disagree": 0}, "on_each_pair's_order": {"agree": 3, "disagree": 1, "too_close_to_tell": 2}}, "PBE0-D3(BJ) against ωB97M-V": {"on_each_member's_sign": {"agree": 4, "disagree": 0}, "on_each_pair's_order": {"agree": 3, "disagree": 0, "too_close_to_tell": 3}, "mean_difference": -3.53, "mean_absolute_difference_as_percent_of_the_mean_size": 9.6, "mean_absolute_difference_in_changes_between_members_as_percent_of_their_mean_size": 23.3}, "r²SCAN-D4 against ωB97M-V": {"on_each_member's_sign": {"agree": 4, "disagree": 0}, "on_each_pair's_order": {"agree": 3, "disagree": 0, "too_close_to_tell": 3}, "mean_difference": -12.2, "mean_absolute_difference_as_percent_of_the_mean_size": 33.3, "mean_absolute_difference_in_changes_between_members_as_percent_of_their_mean_size": 85.0}, "ωB97M(2) against ωB97M-V": {"on_each_member's_sign": {"agree": 4, "disagree": 0}, "on_each_pair's_order": {"agree": 3, "disagree": 0, "too_close_to_tell": 3}, "mean_difference": 3.92, "mean_absolute_difference_as_percent_of_the_mean_size": 10.7, "mean_absolute_difference_in_changes_between_members_as_percent_of_their_mean_size": 20.9}, "CCSD(T) against ωB97M-V": {"on_each_member's_sign": {"agree": 4, "disagree": 0}, "on_each_pair's_order": {"agree": 3, "disagree": 0, "too_close_to_tell": 3}, "mean_difference": 5.0, "mean_absolute_difference_as_percent_of_the_mean_size": 13.6, "mean_absolute_difference_in_changes_between_members_as_percent_of_their_mean_size": 18.7}}}]}